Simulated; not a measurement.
{"formula": "Cs3NdCl6", "space_group": "Pbcm", "property": "orbital make-up of the electronic states", "method": {"name": "r²SCAN+rVV10, with Löwdin's projections of the states", "program": "our DFT code", "known_error": "In our tests on 61 crystals, our DFT code and VASP agreed within 0.05 eV on a centre and 1 point on a share nine times in ten, but another choice of orbitals often changes a share by 10 to 60% of itself, and typically moves a centre by 0.1 eV, or by 0.3 for an early metal's d and 0.7 for a metal's p."}, "notes": ["Our DFT code projects the states on free atoms' orbitals, made orthogonal by Löwdin's method, and our own script averages over energy, so counts and shares are approximate.", "A shell's centre is the mean energy of the middle 80% of its filled states, over all its element's atoms, and its marks are the means around their 10% and 90% points. Its count includes its share of the bonds, so a formally empty shell has one too.", "Energies are from the valence-band top, and states are counted down to −17 eV. A shell may have gaps between its marks, so its centre is a mean and needn't be a level. Weight in a distant band can pull a mark far out, and the centre too.", "The shares of the highest filled and the lowest empty state are means over any states that are degenerate with them. Those within 0.3 eV can differ, since a flatter band nearby can outweigh that state.", "The rest of the states lies in shells that aren't named, such as most elements' outer s, or in no orbital, as between the atoms. Most metals' empty p shells aren't projected on, so their neighbours' counts and shares take in part of that weight.", "The empty d shell of Cs isn't projected on, so the other atoms' shares take in part of that weight.", "The d shell of Nd is wide enough to take in part of the neighbours' states, so its weight in the filled states can be too high.", "These states are calculated without spin–orbit coupling, which would split Cs 5p.", "The remaining notes are on the crystal's structure and ground state.", "Nd is calculated as trivalent, with its 4f electrons held in the core, so their moment and levels are left out. Its PAW file is pslibrary's, regenerated with an added f projector that was set by agreement with VASP.", "The gap in r²SCAN+rVV10 is usually too narrow, but the 4f levels that are left out, above all Pr's and Tb's, can really lie inside a wide gap, and make the real one narrower still."], "values": {"filled_shells": {"Cs 5p": {"electrons_per_atom": 6.0, "centre_eV": -5.88, "lower_mark_eV": -6.0, "upper_mark_eV": -5.6}, "Nd 5d": {"electrons_per_atom": 1.6, "centre_eV": null, "lower_mark_eV": null, "upper_mark_eV": -1.0}, "Cl 3p": {"electrons_per_atom": 5.6, "centre_eV": -0.86, "lower_mark_eV": -1.7, "upper_mark_eV": -0.3}}, "shares_within_0.3_eV_of_the_valence_band_top_percent": {"Cl 3p": 98, "the rest": 2}, "shares_within_0.3_eV_of_the_conduction_band_bottom_percent": {"Nd 5d": 79, "Cl 3p": 10, "the rest": 12}, "shares_of_the_highest_filled_state_percent": {"Cl 3p": 99, "the rest": 1}, "shares_of_the_lowest_empty_state_percent": {"Nd 5d": 72, "Cl 3p": 8, "the rest": 20}}, "structure": {"cell": {"a": 8.164, "b": 13.01, "c": 26.73}, "sites": [["Cs", "8e", 0.1782, 0.2429, 0.1609], ["Cs", "8e", 0.2753, 0.5902, 0.55], ["Cs", "8e", 0.3128, 0.5925, 0.1542], ["Nd", "4c", 0.209, 0.25, 0], ["Nd", "4d", 0.2581, 0.9178, 0.25], ["Cl", "4d", 0.121, 0.725, 0.25], ["Cl", "4d", 0.4005, 0.1088, 0.25], ["Cl", "8e", 0.0408, 0.6755, 0.0582], ["Cl", "8e", 0.0518, 0.5253, 0.6742], ["Cl", "8e", 0.2305, 0.0797, 0.558], ["Cl", "8e", 0.4454, 0.1607, 0.0585], ["Cl", "8e", 0.4596, 0.6387, 0.6725]], "relaxed_in": "r²SCAN+rVV10", "starting_structure": "a measured one from the Crystallography Open Database"}, "ground_state": {"method": "r²SCAN+rVV10", "program": "our DFT code", "energy_above_hull_meV_per_atom": 7, "magnetic_order_without_4f_moments": "none"}, "notes_on_the_results": {"notes": ["Part of Nd 5d lies far down, among the s bands, which pull its lower mark down to −13.1 eV, and can pull its centre too, which comes out at −2.84 eV, so neither is given as a value.", "The highest energy at which Cs 5p holds most of the states is −5.66 eV, and the next band begins 3.70 eV above that."]}, "run_times": {"this_property": ["Our DFT code, r²SCAN+rVV10 single point with density of states (80 atoms, 3×3×3 k-mesh, 105-point k-mesh for the density of states): 22 min on 16 vCPUs (Intel Xeon)."]}}